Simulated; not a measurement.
{"formula": "In2TeO6", "space_group": "P321", "property": "point defect", "of": {"defect": "interstitial In"}, "method": {"name": "HSE06 supercell at one k-point, with the atoms held where r²SCAN left them after a search in PBEsol, and corrected for its size", "program": "VASP 6.6.1, with our DFT code for the band gap and the permittivities, and pydefect 0.10.1 for the correction"}, "notes": ["Charges from +3 to +1 were calculated, in a supercell of 81 atoms whose images lie 10.2 Å apart. There, at one mean-value k-point, away from Γ, VASP relaxed seven defect structures with PBEsol, and then, with r²SCAN, the best at each charge that the defect held. A relaxation stops, often at its first step in the second functional, once it is predicted to gain under 4 meV more in the first or 8 meV in the second, and that gain is counted. One that runs out of steps may have up to 50 meV left. The size correction (after Kumagai and Oba) uses a static permittivity of 11.3 to 11.7 by axis.", "VASP then ran HSE06 on three of the defect's structures and on the perfect cell, with the atoms held. Those are the states that were stable in r²SCAN or might become so, and the hybrid hasn't tested any other charge. The valence-band top is the perfect cell's highest level, moved by r²SCAN's step from its k-point to the true top, and the gap of 3.1 eV is HSE06's by our DFT code. These values leave out spin–orbit coupling, which hardly changes the ground state's gap.", "Each charge's spin was chosen at a k-point that splits degenerate levels, and in PBEsol unless another came close there, so a higher one may be the true one. Only its likeliest places were calculated, so a lower one may have been missed. Only the nearest neighbours are listed, so longer bonds may be left out.", "The remaining notes are on the crystal's structure and ground state.", "The gap of an oxide of Zn, Cd, In or tetravalent Sn in r²SCAN is often half the real one."], "caution": "Some of these results are doubtful; see the notes after them.", "structure": {"cell": {"a": 8.923, "c": 4.845}, "sites": [["In", "3e", 0.3698, 0, 0], ["In", "3f", 0.7065, 0, 0.5], ["Te", "1a", 0, 0, 0], ["Te", "2d", "1/3", "2/3", 0.4913], ["O", "6g", 0.0864, 0.2059, 0.2194], ["O", "6g", 0.1285, 0.5887, 0.2677], ["O", "6g", 0.2206, 0.46, 0.7148]], "relaxed_in": "r²SCAN", "starting_structure": "a calculated one from the Materials Project"}, "values": {"host_band_gap_eV": 3.09, "stable_charges": null, "transition_levels": [{"charges": "+3/+2", "above_valence_band_eV": null, "below_conduction_band_eV": null}, {"charges": "+2/0", "above_valence_band_eV": null, "below_conduction_band_eV": null}]}, "ground_state": {"method": "r²SCAN", "program": "our DFT code", "energy_above_hull_meV_per_atom": 0, "magnetic_order": "none"}, "notes_on_the_results": {"notes": ["A carrier is widely spread in the hybrid. In so small a cell its exchange with itself and the size correction then make its level too deep, so that isn't settled.", "As the Fermi level rises through the gap, the defect's charge seems to go from +3 to +2, then 0. (+3/+2) isn't settled, and came out 2.83 eV above the valence-band top and 0.25 eV below the conduction-band bottom. (+2/0) isn't settled, and came out 3.06 eV above the valence-band top and 0.02 eV below the conduction-band bottom. It takes more than one electron at once, but there the charge +1 lies 0.00 eV higher, so near that a negative U isn't shown. No negative state was found to be stable in the gap.", "Counting from the valence-band top, the study from r²SCAN's energies, in the same gap, has (+3/+2) not settled; (+2/+1) not settled; (+1/0) not settled. Not all of that study's levels are settled.", "At a charge of +3, it has 6 O at 2.08 to 2.19 Å. At a charge of +2, with one unpaired electron, it has 6 O at 2.08 to 2.19 Å. At a charge of +1, it has 6 O at 2.09 to 2.20 Å.", "At a charge of +2 a carrier has a wide orbital, which in so small a cell gains up to 0.13 eV too much by exchange with itself, so it may be bound that much less. At a charge of +2 the structure wasn't relaxed in the hybrid, and may spread the electron too far in so polar a crystal, so its level may be deeper.", "No run was made at a charge of 0, so a deeper state there isn't ruled out. No run was made at a negative charge, since the search stops where PBEsol shows no level of the defect's own for more electrons, so such a state isn't ruled out.", "HSE06 often makes so wide a gap too narrow, by a few tenths of an eV or, in the widest, by over 2 eV, so levels may lie further from one edge or both than is given, and one just inside the true gap may be missed.", "The remaining notes are on the crystal's structure and ground state.", "An estimate puts this formula's other structure higher. It rests on a stored DFT result in our DFT code's r²SCAN+rVV10, shifted by a fit to the scale of our DFT code's r²SCAN. Only the shift depends on a structure that a learned potential relaxed."], "on_the_method": {"known_error": "This sort of defect wasn't checked systematically, but donors' levels deeper than 0.1 eV were 0.3 eV from measured ones on average, and anion vacancies' 0.5 eV."}}, "run_times": {"this_property": ["Our DFT code, r²SCAN single point (27 atoms, 36 k-points): 20 s on 4 vCPUs (Intel Xeon 6975P-C).", "Our DFT code, HSE06 single point with band energies (27 atoms, 36 k-points, bands at 1 k-point): 66 s on 16 vCPUs (AMD EPYC).", "Our DFT code, r²SCAN single point with band energies (27 atoms, 72 k-points, bands at 4 k-points): 27 s on 4 vCPUs (Intel Xeon 6975P-C).", "Our DFT code, r²SCAN DFPT Γ-point phonons, permittivity and Born charges with their ground state (27 atoms, 45 k-points, further k-points of its own for the field's response): 2.2 min on 16 vCPUs (AMD EPYC).", "pydefect, finite-size charge corrections, 16 runs: 2 to 3 s each on 4 vCPUs, summing to 35 s.", "Its runs, timed or not, include those on the perfect crystal, and the semilocal search for the defect's structures."]}}